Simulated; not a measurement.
{"formula": "Y2Pt8Sb", "space_group": "Amm2", "property": "electric field gradients and quadrupole couplings", "method": {"name": "r²SCAN", "program": "dft", "known_error": "These runs use's own PAW data, which differ from the ground state's."}, "notes": ["The gradients are for atoms at rest. Vzz is the tensor's principal value of largest size. A coupling is the size of eQVzz/h, for the isotope's tabulated quadrupole moment Q (Stone, IAEA, INDC(NDS)-0833, 2021). A site's number counts its element's sites in the structure's order.", "Spin–orbit coupling is left out, which can move the gradients at and beside Pt and Sb. In our tests it moved some heavy elements' by next to nothing, and Bi's in Bi₂Se₃ by over half."], "caution": "Some of these results are doubtful; see the notes after them.", "values": {"sites": {"Y": {"Vzz_1e21_V_per_m2": -5.96, "asymmetry": 0.15}, "Pt1": {"Vzz_1e21_V_per_m2": -6.28, "asymmetry": 0.35, "Vzz_axis": "along a"}, "Pt2": {"Vzz_1e21_V_per_m2": -5.9, "asymmetry": 0.42, "Vzz_axis": "along c (towards a neighbouring Sb)"}, "Pt3": {"Vzz_1e21_V_per_m2": -23.6, "asymmetry": 0.2, "Vzz_axis": "along a"}, "Pt4": {"Vzz_1e21_V_per_m2": 9.7, "asymmetry": 0.91, "Vzz_axis": "at 44° to its shortest bond (to Sb)"}, "Pt5": {"Vzz_1e21_V_per_m2": 16.3, "asymmetry": 0.72, "Vzz_axis": "at 89° to its shortest bond (to Pt)"}, "Sb": {"Vzz_1e21_V_per_m2": -13.4, "asymmetry": 0.6, "isotope": "121Sb", "quadrupole_coupling_size_MHz": 176, "highest_NQR_line_MHz": 49.8}}}, "structure": {"cell": {"a": 4.259, "b": 17.435, "c": 5.702}, "sites": [["Y", "4d", 0, 0.1318, 0], ["Pt", "2a", 0, 0, 0.3841], ["Pt", "2b", 0.5, 0, 0.0855], ["Pt", "4d", 0, 0.2034, 0.4686], ["Pt", "4e", 0.5, 0.1169, 0.4008], ["Pt", "4e", 0.5, 0.2405, 0.7205], ["Sb", "2b", 0.5, 0, 0.6617]], "relaxed_in": "r²SCAN", "starting_structure": "a guess, made by putting other elements into a structure that a learned potential had relaxed, and scaling its cell"}, "ground_state": {"method": "r²SCAN", "program": "dft", "energy_above_hull_meV_per_atom": 88, "magnetic_order": "none"}, "notes_on_the_results": {"notes": ["At Pt2, a coarser mesh of k-points changes the gradient by 5%.", "By Löwdin's projections in the DFT code, Pt3's d orbitals hold 8.99 electrons, and dxy + dx²−y² − (dxz + dyz)/2 − dz² is +0.18, with z along the axis of Vzz; Pt4's d orbitals hold 9.00 electrons, and dxy + dx²−y² − (dxz + dyz)/2 − dz² is −0.09, with z along the axis of Vzz; Pt5's d orbitals hold 9.00 electrons, and dxy + dx²−y² − (dxz + dyz)/2 − dz² is −0.17, with z along the axis of Vzz. These counts move charge from anions to cations, so they compare only between sites with like neighbours, and to about 0.03 electron. A positive imbalance makes Vzz more positive, but uneven p orbitals, which aren't counted, often outweigh it.", "The gradient at Pt1, Pt2, Pt3, Pt4 and Pt5 is what is left of large parts that cancel.", "At Y and Sb, a coarser mesh of k-points may change the gradient by up to a quarter, or by 0.04 × 10²¹ V/m² where it is small.", "We haven't compared a gradient at Pt1, Pt2, Pt3, Pt4 and Pt5 with measurement, so the known error doesn't cover it.", "Where the asymmetry is near 1, Vzz's sign and axis say little."]}, "run_times": {"this_property": ["r²SCAN single point with electric field gradients (11 atoms, 936 k-points): 2.5 min on 4 vCPUs (Intel Xeon).", "r²SCAN single point with electric field gradients on a coarser k-mesh as a check (11 atoms, 384 k-points): 87 s on 4 vCPUs (Intel Xeon).", "r²SCAN single point (11 atoms, 384 k-points): 1.9 min on 4 vCPUs (Intel Xeon).", "Together these used 23 vCPU-minutes."]}}